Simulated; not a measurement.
{"formula": "C30H22Br8Cd2N4O12", "space_group": "P-1", "property": "refractive index and optical absorption", "method": {"name": "r²SCAN+rVV10 by independent particles, moved to HSE06's gap, without excitons, local fields, phonons or spin–orbit coupling", "program": "dft", "known_error": "In our tests on 54 crystals with direct gaps over 1.2 eV, it missed the refractive index measured below the gap by 3% on average, while Abbe numbers were about a quarter too high, and absorption near the edge was often only half the measured."}, "notes": ["Local fields, which are strong in a molecule or a molecular ion, would lower the index most along its bonds, and can halve the birefringence, though they hardly changed a carbonate's.", "The remaining notes are on the crystal's structure and ground state.", "The gap in r²SCAN+rVV10 is typically 20 to 30% too narrow, by our tests."], "caution": "The crystal's structure or ground state is in some doubt; see the notes after the results.", "structure": {"cell": {"a": 9.302, "b": 8.705, "c": 13.464, "alpha": 71.21, "beta": 87.48, "gamma": 66.91}, "sites": [["N", "2i", 0.1212, 0.0473, 0.3037], ["N", "2i", 0.1155, 0.1235, 0.131], ["H", "2i", 0.0832, 0.8992, 0.7898], ["H", "2i", 0.125, 0.7246, 0.6491], ["H", "2i", 0.189, 0.4375, 0.0192], ["H", "2i", 0.1229, 0.442, 0.1287], ["H", "2i", 0.176, 0.4034, 0.8575], ["H", "2i", 0.2744, 0.6893, 0.4042], ["H", "2i", 0.3146, 0.5975, 0.5433], ["H", "2i", 0.3, 0.2096, 0.9215], ["H", "2i", 0.3565, 0.0169, 0.3368], ["H", "2i", 0.354, 0.1049, 0.121], ["H", "2i", 0.3892, 0.7523, 0.4702], ["Cd", "2i", 0.0143, 0.2094, 0.9617], ["C", "2i", 0.006, 0.537, 0.3905], ["C", "2i", -0.0079, 0.4275, 0.7276], ["C", "2i", 0.0346, 0.0943, 0.2127], ["C", "2i", 0.0634, 0.0208, 0.405], ["C", "2i", 0.0738, 0.8463, 0.5832], ["C", "2i", 0.1413, 0.8637, 0.488], ["C", "2i", 0.133, 0.3848, 0.5682], ["C", "2i", 0.1388, 0.4206, 0.4599], ["C", "2i", 0.2667, 0.0463, 0.2778], ["C", "2i", 0.2618, 0.0939, 0.1707], ["C", "2i", 0.2873, 0.718, 0.4757], ["C", "2i", 0.3112, 0.8769, 0.9582], ["C", "2i", 0.4097, 0.6815, 0.9795], ["C", "2i", 0.4487, 0.6119, 0.8977], ["C", "2i", 0.4635, 0.5679, 0.0823], ["O", "2i", 0.0218, 0.7124, 0.2178], ["O", "2i", 0.0093, 0.5396, 0.7601], ["O", "2i", 0.1621, 0.5055, 0.0677], ["O", "2i", 0.1638, 0.9197, 0.9664], ["O", "2i", 0.222, 0.3206, 0.928], ["O", "2i", 0.3785, 0.979, 0.9346], ["Br", "2i", 0.3259, 0.3179, 0.402], ["Br", "2i", 0.3143, 0.2359, 0.6633], ["Br", "2i", 0.3827, 0.7697, 0.7582], ["Br", "2i", 0.4152, 0.6659, 0.1913]], "relaxed_in": "r²SCAN+rVV10", "starting_structure": "a measured one from the Crystallography Open Database"}, "values": {"refractive_index_at_long_wavelengths": 1.81, "electronic_permittivity": 3.26, "refractive_index_at_589_nm": 1.85, "refractive_index_at_589_nm_by_polarisation": {"at 26° from b": 1.7, "at 51° from a": 1.89, "at 15° from c": 1.96}, "birefringence_at_long_wavelengths": 0.23, "birefringence_at_589_nm": 0.261, "abbe_number": 25, "onset_of_direct_absorption_at_1_per_μm_eV": 4.55, "onset_above_band_gap_eV": 0.12, "onset_of_direct_absorption_at_10_per_μm_eV": 4.82, "direct_absorption_at_589_nm_per_μm": 0, "efficiency_of_an_ideal_solar_cell_0.5_μm_thick_by_direct_absorption_percent": 0.0}, "ground_state": {"method": "r²SCAN+rVV10", "program": "dft", "energy_above_hull_meV_per_atom": 291, "magnetic_order": "none"}, "notes_on_the_results": {"notes": ["Every transition is moved up by 0.88 eV, which makes the least direct gap 4.44 eV, as in HSE06. That is also its band gap, to within 0.02 eV.", "The transition across r²SCAN+rVV10's least direct gap, at Γ, is forbidden or nearly so: its Kane energy 2|p|²/m is under 0.01 eV. The first transition at that point whose mean Kane energy is 1 eV or more lies 0.44 eV higher.", "Some polarisation reaches 1 per μm at 4.52 eV, and at 4.73 eV all of them do, a spread of 0.21 eV. The first polarisation lies at 33° from b and the last at 14° from a, 88° apart.", "Up to 11 eV, the mean ε₂, smoothed by 0.1 eV, has peaks of 4.9 at 5.2 eV, 2.4 at 6.1 eV, 2.2 at 7.7 eV and 3.4 at 10.0 eV.", "The onsets share the error of HSE06's gap. In our tests on crystals other than halides to which it gave 4 to 6 eV, HSE06 missed 14 measured band gaps by 0.4 eV on average, nearly always too narrow, and 28 edges of absorption by as much, either way.", "The remaining notes are on the crystal's structure and ground state.", "The crystal's relaxation moved far from the starting structure.", "Its cell's b ends 7% shorter than in the measured structure from which it began, which is beyond the usual error."]}, "run_times": {"this_property": ["HSE06 single point with band energies (78 atoms, 4 k-points, bands at 6 k-points): 42 s on 32 vCPUs (AMD EPYC).", "r²SCAN+rVV10 single point with independent-particle optics (78 atoms, 24 k-points, 376 bands, k·p interpolation between the k-points): 2.3 min on 16 vCPUs (AMD EPYC).", "r²SCAN+rVV10 single point with independent-particle optics (78 atoms, 24 k-points, 1 k-point for the optics, 126 empty bands): 70 s on 16 vCPUs (AMD EPYC).", "Together these used 78 vCPU-minutes."]}}